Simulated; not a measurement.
{"series": "CHCHCHCHCH* + O* → CHCHCCHCH* + OH*, on the clean faces of conductors", "what_changes": "the face", "about": "These values are gathered from the members' own records, and the series may have further members that aren't given here. A pair of members is compared in the methods that have both. The methods disagree on it if two put it in opposite orders, each by more than any stated margin, and it's otherwise too close to tell if one is within that margin. Signs are counted likewise. A percentage is null where the mean size is within the margin. Agreement between methods doesn't show that they're right.", "quantities": [{"quantity": "the reaction's energy, in eV", "methods_and_checks": ["Plane-wave PAW DFT. rev-vdW-DF2 made the structures and vibrations, from starts that learned potentials proposed, and r²SCAN+rVV10, optB88-vdW and RPBE are single points on those structures. optB88-vdW is close kin to rev-vdW-DF2, so their agreement shows little, and RPBE has no dispersion, so it binds large fragments too weakly. A star marks what is adsorbed. Each fragment is alone in its cell on a clean face, where a film that grows is crowded and rough. Energies are electronic, with no zero-point energy unless they say so. Against 9 binding energies of H, O and small molecules on Ru, Rh and Ir, derived from measurements, the mean absolute error was 0.33 eV (29% of the mean size) in rev-vdW-DF2, 0.49 (43%) in r²SCAN+rVV10, 0.33 (29%) in optB88-vdW and 0.29 (25%) in RPBE. In rev-vdW-DF2, all of them were too strong. RPBE's error is mostly that of NH₃ and two alkanes, which it binds too weakly or not at all. In rev-vdW-DF2, 7 differences between them of over 0.2 eV (0.61 on average) were 25% off, and 100% had the right sign. So rev-vdW-DF2 missed our pass mark (0.2 eV and 25%, with differences under 50% off and 85% right in sign). Trends between faces are barely tested. No measured case had a halogen, a precursor or a large ligand, or was on Mo or a compound."], "members": [{"member": "Ir(100)", "rev-vdW-DF2": -0.88, "r²SCAN+rVV10": -1.07, "optB88-vdW": -0.84, "RPBE": -0.84}, {"member": "Mo(110)", "rev-vdW-DF2": 0.68, "r²SCAN+rVV10": 0.64, "optB88-vdW": 0.7, "RPBE": 0.73}, {"member": "Ni(111)", "rev-vdW-DF2": 0.02, "r²SCAN+rVV10": -0.25, "optB88-vdW": -0.01, "RPBE": 0.02}, {"member": "Rh(100)", "rev-vdW-DF2": -0.44, "r²SCAN+rVV10": -0.44, "optB88-vdW": -0.49, "RPBE": -0.56}], "agreement": {"margin": 0.05, "all methods but RPBE": {"on_each_member's_sign": {"agree": 3, "disagree": 0, "too_close_to_tell": 1}, "on_each_pair's_order": {"agree": 6, "disagree": 0}}, "all methods": {"on_each_member's_sign": {"agree": 3, "disagree": 0, "too_close_to_tell": 1}, "on_each_pair's_order": {"agree": 6, "disagree": 0}}, "r²SCAN+rVV10 against rev-vdW-DF2": {"on_each_member's_sign": {"agree": 3, "disagree": 0, "too_close_to_tell": 1}, "on_each_pair's_order": {"agree": 6, "disagree": 0}, "mean_difference": -0.125, "mean_absolute_difference_as_percent_of_the_mean_size": 24.8, "mean_absolute_difference_in_changes_between_members_as_percent_of_their_mean_size": 18.7}, "optB88-vdW against rev-vdW-DF2": {"on_each_member's_sign": {"agree": 3, "disagree": 0, "too_close_to_tell": 1}, "on_each_pair's_order": {"agree": 6, "disagree": 0}, "mean_difference": -0.005, "mean_absolute_difference_as_percent_of_the_mean_size": 6.9, "mean_absolute_difference_in_changes_between_members_as_percent_of_their_mean_size": 6.2}, "RPBE against rev-vdW-DF2": {"on_each_member's_sign": {"agree": 3, "disagree": 0, "too_close_to_tell": 1}, "on_each_pair's_order": {"agree": 6, "disagree": 0}, "mean_difference": -0.0075, "mean_absolute_difference_as_percent_of_the_mean_size": 10.4, "mean_absolute_difference_in_changes_between_members_as_percent_of_their_mean_size": 10.7}}}, {"quantity": "the barrier, as the rise from the reactants to the highest of them, the top and the products, in eV", "methods_and_checks": ["Plane-wave PAW DFT. rev-vdW-DF2 made the structures and vibrations, from starts that learned potentials proposed, and r²SCAN+rVV10, optB88-vdW and RPBE are single points on those structures. optB88-vdW is close kin to rev-vdW-DF2, so their agreement shows little, and RPBE has no dispersion, so it binds large fragments too weakly. A star marks what is adsorbed. Each fragment is alone in its cell on a clean face, where a film that grows is crowded and rough. Energies are electronic, with no zero-point energy unless they say so. Against 15 barriers of small molecules on Ru, Rh, Ir and NiAl, derived from measurements (three are those of functionals that match molecular beams, one of them RPBE), the mean absolute error was 0.41 eV (46% of the mean size) in rev-vdW-DF2, 0.50 (55%) in r²SCAN+rVV10, 0.35 (39%) in optB88-vdW and 0.16 (18%) in RPBE. On average rev-vdW-DF2 put the 7 from the gas 0.56 eV (77%) too low, the 5 splittings on the surface 0.29 eV (31%) too low and the 3 recombinations 0.28 eV (22%) too high. In rev-vdW-DF2, 29 differences between them of over 0.2 eV (0.87 on average) were 58% off, and 86% had the right sign. So rev-vdW-DF2 missed our pass mark (0.2 eV and 25%, with differences under 50% off and 85% right in sign). RPBE met it. Trends between faces are barely tested. No measured case had a halogen, a precursor or a large ligand, or was on Mo or a silicide."], "members": [{"member": "Ir(100)", "rev-vdW-DF2": 1.42, "r²SCAN+rVV10": 1.35, "optB88-vdW": 1.53, "RPBE": 1.56}, {"member": "Mo(110)", "rev-vdW-DF2": 1.4, "r²SCAN+rVV10": 1.42, "optB88-vdW": 1.5, "RPBE": 1.51}, {"member": "Ni(111)", "rev-vdW-DF2": 1.17, "r²SCAN+rVV10": 1.03, "optB88-vdW": 1.2, "RPBE": 1.16}, {"member": "Rh(100)", "rev-vdW-DF2": 1.28, "r²SCAN+rVV10": 1.36, "optB88-vdW": 1.31, "RPBE": 1.31}], "agreement": {"margin": 0.05, "all methods but RPBE": {"on_each_member's_sign": {"agree": 4, "disagree": 0}, "on_each_pair's_order": {"agree": 4, "disagree": 0, "too_close_to_tell": 2}}, "all methods": {"on_each_member's_sign": {"agree": 4, "disagree": 0}, "on_each_pair's_order": {"agree": 4, "disagree": 0, "too_close_to_tell": 2}}, "r²SCAN+rVV10 against rev-vdW-DF2": {"on_each_member's_sign": {"agree": 4, "disagree": 0}, "on_each_pair's_order": {"agree": 4, "disagree": 0, "too_close_to_tell": 2}, "mean_difference": -0.0275, "mean_absolute_difference_as_percent_of_the_mean_size": 5.9, "mean_absolute_difference_in_changes_between_members_as_percent_of_their_mean_size": 86.2}, "optB88-vdW against rev-vdW-DF2": {"on_each_member's_sign": {"agree": 4, "disagree": 0}, "on_each_pair's_order": {"agree": 5, "disagree": 0, "too_close_to_tell": 1}, "mean_difference": 0.0675, "mean_absolute_difference_as_percent_of_the_mean_size": 5.1, "mean_absolute_difference_in_changes_between_members_as_percent_of_their_mean_size": 35.6}, "RPBE against rev-vdW-DF2": {"on_each_member's_sign": {"agree": 4, "disagree": 0}, "on_each_pair's_order": {"agree": 5, "disagree": 0, "too_close_to_tell": 1}, "mean_difference": 0.0675, "mean_absolute_difference_as_percent_of_the_mean_size": 5.5, "mean_absolute_difference_in_changes_between_members_as_percent_of_their_mean_size": 60.9}}}]}